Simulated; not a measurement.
{"material": "amorphous Si₆₂P₂₀Zn₁₈ oxide", "nominal_atomic_percent": {"O": 65.75, "P": 6.85, "Si": 21.23, "Zn": 6.16}, "how_its_cells_were_made": "The learned potential PET-MAD-S 1.6 cooled 6 melts of about 99 atoms (starting temperature 3900 to 4400 K) at 87 to 96 K/ps, with its pressure corrected to DFT's, to 45% of their starting temperature, and then to 300 K in a few ps. VASP, in r²SCAN+rVV10 without spin, then relaxed each glass's atoms and volume at 0 K. Springs kept the hot anions from pairing. So fast a quench leaves more disorder than a real glass has, and the composition may really crystallise or unmix.", "cell": "Number 1 of 6. One cell's values scatter about the glass's.", "atoms_in_the_cell": {"O": 63, "P": 6, "Si": 21, "Zn": 6}, "structure": {"method": "A learned potential's quench, last relaxed in r²SCAN+rVV10 by our DFT code.", "cubic_cell_side_angstrom": 11.156, "positions_angstrom": {"O": [[3.13, 8.29, 11.05], [3.38, 5.59, 0.01], [6.68, 5.13, 6.55], [6.18, 4.13, 0.19], [6.24, 10.03, 9.63], [7.47, 5.29, 8.87], [5.93, 0.29, 3.33], [3.57, 5.26, 7.28], [7.64, 9.87, 4.44], [5.95, 1.8, 1.26], [0.06, 7.78, 0.08], [8.75, 6.45, 7.09], [10.23, 1.58, 7.17], [8.15, 2.94, 6.7], [1.21, 1.64, 5.92], [10.67, 2.81, 2.37], [7.64, 11.08, 1.25], [0.23, 8.16, 4.42], [0.98, 10.58, 4.18], [6.64, 8.31, 2.67], [3.83, 9.28, 8.9], [8.14, 1.06, 8.7], [4.13, 4.47, 4.79], [9.99, 5.93, 9.33], [3.78, 3.03, 0.17], [6.9, 6.32, 1.05], [9.52, 10.26, 10.9], [6.18, 0.27, 5.97], [4.61, 0.46, 8.1], [10.48, 5.66, 4.64], [2.62, 8.69, 3.73], [2.03, 7.5, 8.93], [9.07, 9.13, 2.19], [0.74, 9.03, 2.16], [1.82, 5.22, 5.28], [6.49, 3.47, 4.64], [10.94, 3.64, 6.04], [2.01, 2.4, 3.17], [7.67, 4.25, 2.27], [2.78, 9.45, 6.22], [1.93, 4.1, 9.61], [10.14, 1.66, 4.67], [1.52, 4.01, 1.11], [4.83, 3.8, 2.47], [5.59, 2.67, 6.99], [5.95, 5.94, 3.57], [4.46, 7.17, 1.81], [1.85, 6.87, 1.67], [1.56, 9.82, 9.86], [8.13, 1.76, 2.99], [4.1, 0.07, 10.66], [8.77, 7.51, 4.11], [0.16, 6.09, 7.12], [3.78, 1.28, 5.69], [6.42, 7.36, 7.72], [10.27, 8.37, 8.27], [10.08, 0.29, 2.23], [8.58, 4.76, 11.15], [1.15, 1.41, 0.81], [5.0, 9.37, 4.72], [10.65, 6.82, 2.32], [9.35, 3.39, 8.97], [3.8, 7.07, 5.31]], "P": [[1.17, 9.2, 3.7], [2.59, 8.72, 9.61], [7.26, 6.18, 7.57], [0.51, 7.6, 1.45], [10.94, 2.1, 5.91], [7.37, 4.82, 0.95]], "Si": [[5.03, 1.16, 6.73], [8.88, 2.2, 7.96], [1.1, 2.62, 1.88], [2.57, 4.14, 11.05], [9.16, 10.49, 1.3], [0.31, 5.17, 5.8], [9.75, 1.67, 3.03], [6.15, 10.52, 4.65], [3.36, 5.59, 5.77], [4.79, 10.59, 9.37], [6.73, 3.52, 6.24], [3.61, 8.66, 5.13], [8.02, 8.74, 3.36], [5.97, 6.92, 2.28], [10.28, 7.04, 3.9], [5.14, 3.15, 1.02], [3.26, 6.96, 0.8], [10.12, 6.84, 7.97], [5.48, 4.42, 3.81], [6.91, 0.98, 2.25], [8.89, 4.81, 9.55]], "Zn": [[2.49, 0.61, 11.13], [3.02, 2.67, 4.63], [2.38, 5.64, 8.65], [2.22, 0.01, 5.78], [7.89, 10.77, 9.84], [10.83, 9.2, 9.86]]}}, "density": {"method": "The volume that VASP's r²SCAN+rVV10 gave after the learned potential's quench.", "known_error": "It was 4% from the measured density (root mean square) in 45 oxide glasses and dense films.", "g_per_cm3": 2.6}, "thermal_conductivity": {"method": "Calculated by the harmonic theory of Allen and Feldman, in r²SCAN+rVV10 without spin, by our plane-wave PAW DFT code. That relaxed the cell's atoms again at its volume, to 0.003 eV/Å, and found its force constants by perturbation theory, at 500 eV and Γ. They were interpolated to 4×4×4 wavevectors, with the long-ranged forces of the Born charges. A mode's diffusivity sums its couplings to the others by the heat flux, and we gave that sum's delta function a Gaussian's standard deviation of 1.5 meV, which is four spacings of the lower half of the modes. The modes have Bose–Einstein statistics, and the structure is frozen at every temperature. Anharmonicity, the long free paths of sound waves, any electrons' heat and a film's interfaces are left out.", "known_error": "It usually reads low, and it failed its check on films. For about 55 bulk oxide glasses at room temperature, it gave a median 0.8 of the measured value, and 0.65 to 1.1 for eight in ten. About a quarter of those were measured as diffusivities, which we multiplied by our own heat capacities. For 19 oxide and nitride films the median was 0.8 too, but that range was 0.5 to 1.6, and it predicted the changes between one laboratory's films no better than assuming none. In–Zn and In–Ga–Zn oxides read 0.45 to 0.75, and no oxide of Hf or Zr could be checked. Other temperatures are nearly unchecked, and the cold values can be much lower still, as Si₃N₄'s was at 100 K.", "at_300_k_w_per_m_k": 0.67, "along_x_y_and_z_at_300_k_w_per_m_k": [0.749, 0.674, 0.587], "by_temperature_w_per_m_k": {"100 K": 0.367, "150 K": 0.484, "200 K": 0.564, "250 K": 0.624, "300 K": 0.67, "400 K": 0.736, "500 K": 0.779, "600 K": 0.808}}, "dielectric_response": {"method": "Perturbation theory in r²SCAN+rVV10 by our DFT code, on a shifted 2×2×2 mesh, with the ions' part from the harmonic modes at Γ. One soft mode can dominate that part in a cell.", "known_error": "These weren't themselves checked against measurements. In 356 oxide cells both constants were a median 2% above those of a method in VASP, whose static constant erred by about 25% against measured oxides. That one was 1.6 to 1.8 times too high for five of nine films with much La or Zr, and only 0.4 to 0.6 of the four highest measured constants, those of Nb₂O₅, SrTa₂O₆, LaLuO₃ and a bismuth borate.", "electronic_dielectric_constant": 2.3, "static_dielectric_constant": 5.45, "mean_born_charges_e": {"O": -1.59, "P": 3.42, "Si": 3.22, "Zn": 1.97}}, "run_times": ["r²SCAN+rVV10 relaxation, perturbation theory with a field and Allen–Feldman sums in our DFT code (96 atoms): 454 s on 16 vCPUs (AMD EPYC)."]}